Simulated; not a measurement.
{"material": "ScIr₂ on α-Ga₂O₃(11-20)", "family": "contacts to zinc oxide and gallium oxide", "design": {"semiconductor": "alpha-Ga2O3", "face": "(11-20)", "contact": "ScIr2"}, "name": "ScIr₂ on α-Ga₂O₃(11-20)", "semiconductor": "alpha-Ga2O3", "semiconductor_face": "(11-20)", "contact": "ScIr2", "contact_structure": "relaxed from COD 2310175", "contact_space_group": "Fd-3m", "spin": "none, so any magnetic order is left out", "terminating_element": null, "segregated_element": null, "method": "Periodic cells of alternating semiconductor and contact, each with two interfaces and its own orientation of the contact, which takes the strain. The learned potential PET-MAD chose each cell's endings and arrangement. Our DFT code then relaxed all but the semiconductor's middle in r²SCAN (PAW, 480 eV). A barrier joins r²SCAN's Fermi level to the bulk's HSE06 band edges through the electrostatic potential in that middle, with spin–orbit coupling in the valence edge. It and the interface energy are means of the cell's two interfaces. The interface energy is against the bulk semiconductor and the strained contact, whose strain energy is the learned potential's, at the chemical potentials given, which are in the middle of any range that is left free, and against the pure element for any added atoms. That with no reservoir has each cell at the potentials that favour it least, of those that the two crystals allow. A relaxation has settled once its forces are under 0.12 eV/Å and the next step promises under 0.03 eV, or once they are under 0.35 eV/Å and two steps have gained under 0.03 eV.", "check_against_measurements": {"summary": "This method failed its comparison with measurements on such contacts. Against published electron barriers of 28 contacts on ZnO and β-Ga₂O₃, it was 0.57 eV off (root mean square), and 0.28 eV too low on average. The difference between two contacts was 0.75 eV off, which is worse than the 0.25 eV of predicting none, as it makes barriers vary with the metal far more than measured ones do. Compounds and interface energies are unchecked. That comparison came before the search was made to favour stoichiometric faces, and a rerun of most of its cases was still worse than predicting none. The calculated gaps of ZnO and β-Ga₂O₃ are only 2.50 and 4.19 eV, against a measured 3.35 (as quoted in Allen's thesis, University of Canterbury, 2008) and 4.88 (as quoted by Mock et al., Physical Review B 96, 245205, 2017), so hole barriers are probably too low. So these values are this method's, and aren't known to be a real contact's.", "properties": {}}, "notes": ["every interface is clean and at 0 K; the search lets the outer 3 to 4 Å of each crystal mix, which for a reactive metal can take up most or all of the contact, as that may be only 11 Å thick", "the search is short and can miss the lowest arrangement, and the barriers have no image lowering or band bending", "the k-mesh is shifted to leave out the zone's centre, so states at a band's very edge aren't sampled; a negative barrier means that the Fermi level lies in the band, and its size is rough", "VASP supplied the band edges' small steps from the k-mesh to the true extrema, and the spin–orbit shift", "in choosing the cells, any more or less O than a stoichiometric face has was priced at whichever end of the semiconductor's range of chemical potentials favours it least"], "caution": "Some of these results are doubtful; see the notes after them.", "electron_barrier_eV": 0.7, "hole_barrier_eV": 3.93, "hse06_band_gap_eV": 4.62, "interface_energy_J_per_m2": -1.42, "interface_energy_with_no_reservoir_J_per_m2": 0.27, "values_are": "means over the cells", "cells_without_a_result": 0, "barrier_standard_error_eV": 0.37, "barrier_standard_error_is": "from the difference between a cell's two interfaces", "chemical_potentials_against_the_elements_eV": {"Ga": -2.59, "O": -1.72, "Sc": -1.24, "Ir": -0.62}, "cells": [{"contact_face": "(110)", "contact_strains_percent": [5.5, -4.2], "area_angstrom2": 38.7, "formula": "Ga29Ir19O45Sc14", "electron_barrier_eV": 0.7, "hole_barrier_eV": 3.93, "interface_energy_J_per_m2": -1.42, "rough_electron_barriers_at_the_semiconductors_upper_and_lower_faces_from_the_field_in_its_middle_eV": [1.06, 0.33], "k_mesh": [6, 4, 1], "largest_force_eV_per_angstrom": 0.113, "relaxation_settled": true, "thickest_mixed_layer_angstrom": 2.2, "contact_atoms": 33, "contact_atoms_over_3.6_angstrom_from_the_semiconductors": 17, "structure_from_the_learned_potential": {"lattice_angstrom": [[5.325, 0.0, 0.0], [0.659, 7.264, 0.0], [0.238, 2.938, 33.488]], "species": ["Sc", "Sc", "Ir", "Ir", "Ga", "Ir", "Sc", "Sc", "Sc", "Ga", "O", "O", "O", "O", "O", "O", "Ga", "Ga", "Ga", "Ga", "O", "O", "O", "O", "O", "O", "Ga", "Ga", "Ga", "Ga", "O", "O", "O", "O", "O", "O", "Ga", "Ga", "Ga", "Ga", "O", "O", "O", "O", "O", "O", "Ga", "Ga", "Ga", "Ga", "O", "O", "O", "O", "O", "O", "Ga", "Ga", "Ga", "Ga", "O", "O", "O", "O", "O", "O", "Ga", "Ga", "Ga", "Ga", "O", "O", "O", "O", "O", "O", "Ga", "Ga", "Sc", "Ga", "O", "O", "O", "Ir", "Ir", "Sc", "Sc", "Ir", "Ir", "Ir", "Ir", "Sc", "Sc", "Ir", "Ir", "Ir", "Sc", "Sc", "Ir", "Ir", "Ir", "Ir", "Sc", "Sc", "Ir", "Ir", "Ir"], "cartesian_positions_angstrom": [[4.789, 2.107, -12.269], [1.954, 0.101, -11.974], [3.782, 4.848, -11.849], [1.022, 4.786, -11.246], [2.626, 2.944, -10.639], [4.452, -0.114, -10.621], [0.558, 1.984, -9.228], [1.59, 6.12, -8.889], [4.412, 4.663, -9.007], [3.284, 0.771, -8.746], [1.384, 0.645, -8.087], [4.664, 2.906, -8.076], [3.098, 5.41, -7.779], [5.752, 5.394, -7.4], [2.146, 2.883, -6.958], [3.643, 0.665, -6.918], [1.903, 4.627, -6.276], [4.335, 6.146, -6.218], [3.997, 2.594, -6.272], [1.672, 1.108, -6.171], [3.894, 4.359, -5.499], [2.403, 6.542, -5.527], [5.47, 1.832, -5.29], [2.828, 1.808, -4.694], [1.198, 4.347, -4.523], [5.11, 6.544, -4.515], [1.357, 2.582, -3.738], [4.298, 1.05, -3.738], [4.627, 4.682, -3.738], [1.687, 6.214, -3.738], [0.873, 0.713, -2.982], [4.781, 2.919, -2.982], [3.157, 5.448, -2.76], [5.819, 5.448, -2.225], [3.536, 0.713, -2.003], [2.119, 2.919, -2.003], [4.349, 6.214, -1.246], [1.965, 4.682, -1.246], [1.635, 1.05, -1.246], [4.019, 2.582, -1.246], [3.865, 4.345, -0.489], [2.449, 6.551, -0.489], [5.49, 1.816, -0.267], [2.827, 1.816, 0.267], [1.203, 4.345, 0.489], [5.111, 6.551, 0.489], [1.357, 2.582, 1.246], [4.298, 1.05, 1.246], [4.627, 4.682, 1.246], [1.687, 6.214, 1.246], [0.873, 0.713, 2.003], [4.781, 2.919, 2.003], [3.157, 5.448, 2.225], [0.494, 5.448, 2.76], [3.536, 0.713, 2.982], [2.119, 2.919, 2.982], [4.349, 6.214, 3.738], [1.965, 4.682, 3.738], [1.635, 1.05, 3.738], [4.019, 2.582, 3.738], [3.851, 4.352, 4.512], [2.447, 6.555, 4.497], [5.484, 1.797, 4.735], [2.81, 1.818, 5.284], [1.155, 4.358, 5.463], [5.083, 6.569, 5.537], [1.32, 2.604, 6.189], [4.297, 1.089, 6.243], [1.659, 6.174, 6.192], [4.546, 4.727, 6.285], [4.72, 2.917, 6.944], [0.944, 0.641, 7.026], [3.028, 5.351, 7.2], [5.662, 5.264, 7.861], [1.774, 2.821, 8.054], [3.814, 0.805, 8.125], [2.009, 0.901, 8.631], [2.151, 4.645, 8.709], [5.033, 2.805, 8.938], [5.319, 6.644, 9.103], [1.953, 6.486, 9.352], [3.583, 3.898, 9.913], [0.922, 4.032, 10.171], [1.051, 0.635, 10.99], [3.691, 0.218, 11.284], [2.257, 3.03, 11.313], [4.856, 4.786, 11.402], [4.982, 1.995, 12.55], [2.626, 6.092, 12.64], [3.516, 3.855, 13.664], [0.949, 4.138, 13.785], [5.295, 6.752, 13.844], [2.058, 1.312, 13.927], [2.569, 5.781, 15.181], [4.959, 2.327, 15.143], [0.476, 0.235, 16.403], [5.009, 4.96, 16.43], [2.288, 3.222, 16.435], [3.227, 0.542, 16.387], [4.844, 2.307, 17.697], [2.648, 5.989, 17.839], [3.476, 3.907, 19.138], [2.032, 1.332, 18.997], [5.299, 6.915, 18.914], [0.911, 4.17, 18.94], [2.371, 5.978, 20.406], [5.01, 2.126, 20.324]]}, "structure_relaxed_in_r2scan": {"lattice_angstrom": [[5.325, 0.0, 0.0], [0.659, 7.264, 0.0], [0.04, 3.255, 33.49]], "species": ["Sc", "Sc", "Ir", "Ir", "Ga", "Ir", "Sc", "Sc", "Sc", "Ga", "O", "O", "O", "O", "O", "O", "Ga", "Ga", "Ga", "Ga", "O", "O", "O", "O", "O", "O", "Ga", "Ga", "Ga", "Ga", "O", "O", "O", "O", "O", "O", "Ga", "Ga", "Ga", "Ga", "O", "O", "O", "O", "O", "O", "Ga", "Ga", "Ga", "Ga", "O", "O", "O", "O", "O", "O", "Ga", "Ga", "Ga", "Ga", "O", "O", "O", "O", "O", "O", "Ga", "Ga", "Ga", "Ga", "O", "O", "O", "O", "O", "O", "Ga", "Ga", "Sc", "Ga", "O", "O", "O", "Ir", "Ir", "Sc", "Sc", "Ir", "Ir", "Ir", "Ir", "Sc", "Sc", "Ir", "Ir", "Ir", "Sc", "Sc", "Ir", "Ir", "Ir", "Ir", "Sc", "Sc", "Ir", "Ir", "Ir"], "cartesian_positions_angstrom": [[5.119, 1.849, -12.053], [2.139, -0.328, -12.031], [4.009, 4.408, -11.951], [1.265, 4.527, -11.02], [2.565, 2.398, -10.802], [4.426, -0.507, -10.677], [1.124, 2.714, -8.57], [1.553, 6.335, -8.788], [4.124, 4.605, -9.262], [3.863, 0.994, -8.885], [0.979, 0.834, -7.9], [4.508, 2.856, -8.156], [3.116, 5.487, -7.76], [5.807, 5.363, -7.326], [2.125, 2.997, -6.897], [3.534, 0.708, -6.99], [1.962, 4.756, -6.211], [4.387, 6.149, -6.311], [3.995, 2.579, -6.254], [1.662, 1.033, -6.16], [3.901, 4.346, -5.494], [2.444, 6.534, -5.462], [5.479, 1.834, -5.27], [2.822, 1.806, -4.71], [1.208, 4.352, -4.488], [5.114, 6.552, -4.539], [1.357, 2.582, -3.738], [4.298, 1.05, -3.738], [4.627, 4.682, -3.738], [1.687, 6.214, -3.738], [0.873, 0.713, -2.982], [4.781, 2.919, -2.982], [3.157, 5.448, -2.76], [5.819, 5.448, -2.225], [3.536, 0.713, -2.003], [2.119, 2.919, -2.003], [4.349, 6.214, -1.246], [1.965, 4.682, -1.246], [1.635, 1.05, -1.246], [4.019, 2.582, -1.246], [3.865, 4.345, -0.489], [2.449, 6.551, -0.489], [5.49, 1.816, -0.267], [2.827, 1.816, 0.267], [1.203, 4.345, 0.489], [5.111, 6.551, 0.489], [1.357, 2.582, 1.246], [4.298, 1.05, 1.246], [4.627, 4.682, 1.246], [1.687, 6.214, 1.246], [0.873, 0.713, 2.003], [4.781, 2.919, 2.003], [3.157, 5.448, 2.225], [0.494, 5.448, 2.76], [3.536, 0.713, 2.982], [2.119, 2.919, 2.982], [4.349, 6.214, 3.738], [1.965, 4.682, 3.738], [1.635, 1.05, 3.738], [4.019, 2.582, 3.738], [3.853, 4.354, 4.489], [2.439, 6.554, 4.487], [5.486, 1.799, 4.716], [2.818, 1.822, 5.265], [1.147, 4.353, 5.437], [5.082, 6.579, 5.507], [1.326, 2.604, 6.181], [4.298, 1.088, 6.25], [1.654, 6.17, 6.212], [4.566, 4.736, 6.276], [4.734, 2.927, 6.924], [0.946, 0.654, 7.008], [3.04, 5.32, 7.154], [5.709, 5.345, 7.809], [1.791, 2.838, 8.018], [3.808, 0.81, 8.115], [2.002, 0.906, 8.645], [2.178, 4.633, 8.684], [5.047, 2.775, 8.914], [5.396, 6.694, 9.129], [2.07, 6.431, 9.327], [3.584, 3.845, 9.892], [0.904, 4.023, 10.136], [1.028, 0.627, 10.984], [3.651, 0.178, 11.31], [2.226, 2.998, 11.287], [4.838, 4.763, 11.389], [4.944, 1.975, 12.561], [2.52, 5.998, 12.572], [3.471, 3.806, 13.656], [0.923, 4.05, 13.791], [5.302, 6.704, 13.838], [2.05, 1.249, 13.886], [2.626, 5.807, 15.097], [4.87, 2.252, 15.154], [0.535, 0.227, 16.414], [5.051, 4.86, 16.39], [2.33, 3.162, 16.402], [3.267, 0.425, 16.399], [4.833, 2.254, 17.713], [2.577, 5.741, 17.699], [3.66, 3.953, 19.276], [2.041, 1.219, 18.858], [5.298, 6.779, 18.886], [1.008, 4.017, 18.991], [2.39, 6.004, 20.282], [5.081, 1.959, 20.307]]}}], "notes_on_the_results": {"notes": ["in cell 1 one or more of the contact's atoms have at least four O neighbours, as in their oxide, which the mixed layer's thickness can miss; the barrier is that of this reacted interface", "in its cell the two crystals have mixed, so the interface isn't abrupt: the barrier there is that of the mixed layer found, and not of the contact's own crystal and face, and the interface energy includes the heat of that reaction, as far as this thin cell and short search let it go", "the search could add or remove atoms at the chemical potentials given, as if from a reservoir, and the interface energy includes what that gained; had the two crystals been their only source, with pure elements left over, the same cells would give 0.27 J/m², or less if those elements reacted in turn"]}, "run_times": ["structure search with the learned potential PET-MAD (107 atoms): 662 s on 16 vCPUs (AMD EPYC).", "r²SCAN relaxation in our DFT code (107 atoms): 222 s on 16 vCPUs (Intel Xeon).", "r²SCAN single point in our DFT code (107 atoms): 537 s on 16 vCPUs (Intel Xeon)."]}